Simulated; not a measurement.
{"formula": "Ba2US6", "space_group": "P4_2/nmc", "property": "dielectric response", "method": {"name": "r²SCAN+rVV10 finite displacements for the vibrations and the Born charges, by forces and Berry phases, and HSE06 perturbation theory for the electronic permittivity, at 0 K, in its magnetic order and averaged over that order's domains", "program": "dft", "known_error": "In our tests of this method on magnetic insulators in which HSE06 gave a value, most of them with a U, the electronic permittivity was typically 5% from the measured one (12 crystals, whose mean errors reached 10%), and the static one typically 7% (15, many measured at room temperature, whose mean errors reached 21%)."}, "notes": ["The indices and the reflectance, at normal incidence, hold well below the gap and above the vibrations, and the polarisability is by Clausius and Mossotti's relation. A single permittivity is a mean over directions, and the single index and the reflectance follow from the mean electronic permittivity. The principal indices are listed lowest first, and the birefringence is their spread.", "Tensors have x along a and y in the plane of a and b, and a Born tensor is that of the atom at its site's listed position, with a row for each direction of the field. An element's sites are numbered in the structure's order.", "The listed frequencies are harmonic, at Γ and transverse, with each degenerate set given once. Stability away from Γ wasn't calculated.", "The values leave out spin–orbit coupling.", "The remaining notes are on the crystal's structure and ground state.", "A partly filled 5f shell has several states in r²SCAN, and a calculation can end in one that is up to 0.1 eV per atom above the lowest, with another gap and another ranking of the magnetic orders.", "The ground state's moments on uranium are the spins alone, without the orbital moments that spin–orbit coupling brings. The real moments on uranium, and their order, may be quite different, or they may vanish.", "r²SCAN puts the filled 5f levels of uranium too high and the empty ones too low, so the real gap may be much wider than r²SCAN's.", "With spin–orbit coupling a gap in r²SCAN+rVV10 is usually too narrow, so it needn't be nearer the real one than the gap without.", "r²SCAN+rVV10 can choose the wrong magnetic order, or give one to a crystal that really has none."], "caution": "Some of these results are doubtful; see the notes after them.", "structure": {"origin_choice": 2, "cell": {"a": 5.444, "c": 15.74}, "sites": [["Ba", "4c", 0.75, 0.25, 0.116], ["U", "2a", 0.75, 0.25, 0.75], ["S", "4d", 0.25, 0.25, 0.2274], ["S", "8g", 0.25, 0.559, 0.4166]], "relaxed_in": "r²SCAN+rVV10", "starting_structure": "a measured one from the Crystallography Open Database"}, "values": {"static_permittivity": 16.5, "electronic_permittivity": 7.62, "ionic_permittivity": 8.87, "refractive_index": 2.76, "principal_refractive_indices": [2.272, 2.975, 2.975], "birefringence": 0.702, "reflectance_below_the_gap": 0.219, "electronic_polarisability_Å3_per_formula_unit": 38.3, "static_permittivity_tensor": [[18.8, 0, 0], [0, 18.8, 0], [0, 0, 11.8]], "electronic_permittivity_tensor": [[8.85, 0, 0], [0, 8.85, 0], [0, 0, 5.16]], "born_charges_e": [{"site": "Ba", "mean": 2.72, "tensor": [[2.84, 0, 0], [0, 2.58, 0], [0, 0, 2.75]]}, {"site": "U", "mean": 5.68, "tensor": [[6.5, 0, 0], [0, 6.5, 0], [0, 0, 4.03]]}, {"site": "S1", "mean": -2.63, "tensor": [[-1.93, 0, 0], [0, -4.82, 0], [0, 0, -1.12]]}, {"site": "S2", "mean": -1.47, "tensor": [[-1.26, 0, 0], [0, -1.32, 0.61], [0, 0.84, -1.82]]}], "infrared_active_frequencies_cm-1": [49, 79, 90, 111, 136, 156, 162, 181, 195, 274, 503], "permittivity_that_each_adds": [0.08, 0.21, 1.04, 0.06, 3.9, 0.54, 0.75, 0.96, 0.19, 1.12, 0.02], "other_optical_frequencies_cm-1": [21, 60, 68, 76, 84, 90, 93, 109, 147, 173, 173, 174, 175, 177, 178, 192, 194, 195, 219, 224, 231, 274, 507, 507, 508], "highest_polar_longitudinal_frequency_cm-1": 507}, "ground_state": {"method": "r²SCAN+rVV10", "program": "dft", "energy_above_hull_meV_per_atom": 0, "magnetic_order": "ferromagnetic", "kind_of_order_is_decided_in_this_method": false}, "notes_on_the_results": {"notes": ["For one entry of the Born tensor of the site U, r²SCAN+rVV10 gives 6.50 e and HSE06 gives 15.41 e. So large a difference is rare in our runs, and either calculation's Born charges may be far off, as may any figure that rests on them.", "Perturbation theory here doesn't take r²SCAN with spin, so the electronic permittivity is HSE06's, on the same structure. The field's k-mesh was a little too coarse. So HSE06's response is corrected by half of the change that PBEsol+U shows from that mesh to a converged one, since HSE06's electronic permittivity changed by about that share in our tests. Uncorrected, the mean electronic permittivity is 7.63.", "Of the 8.87 that the ions add to the mean permittivity, 3.90 comes from the vibration at 136 cm⁻¹ (kinetic energy 84% S), 1.12 from that at 274 cm⁻¹ (97% S) and 1.04 from that at 90 cm⁻¹ (60% Ba, 29% U and 11% S). The lowest vibration that adds 0.1 or more is at 79 cm⁻¹ (49% U, 35% Ba and 16% S), and adds 0.21. The polar vibrations' mean frequency, weighted by what each adds and taken over inverse squares, is 135 cm⁻¹. That leaves out those under 79 cm⁻¹, which together add only 0.08.", "The lowest optical vibration's kinetic energy is 44% U, 30% Ba and 26% S, and the highest one's 100% S.", "Where the gap without exact exchange is narrow or closed, as it is here, HSE06's electronic permittivity can be far off.", "The structure's symmetry forbids piezoelectricity.", "For comparison, the crystal was relaxed again and calculated wholly in PBEsol, with a U of 4 eV on uranium, without dispersion forces. Its volume there is 2.0% smaller. Its gap on the k-mesh is then 1.13 eV. That gives a mean electronic permittivity of 6.92 and a static one of 15.6, with the lowest vibration at 20 cm⁻¹. That relaxation, and any run in PBEsol with phonons or Berry phases, count in this record's times, but not in its values.", "The remaining notes are on the crystal's structure and ground state.", "The magnetic order is undecided, since the lowest states are too close to rank with confidence.", "A distortion to a lower symmetry strains the crystal by up to 0.5% and shifts atoms by up to 0.02 Å, which is averaged out in the structure that is given."]}, "run_times": {"this_property": ["r²SCAN+rVV10 finite-difference Γ-point phonons with their ground state (18 atoms, 100 k-points, spin-polarised): 43 min on 16 vCPUs (Intel Xeon).", "r²SCAN+rVV10 single point with Berry-phase polarisation, 24 runs (18 atoms, 147 k-points, spin-polarised): 2.0 to 16 min each on 16 vCPUs, summing to 2.8 h.", "HSE06 single point (18 atoms, 18 k-points, spin-polarised): 14 min on 16 vCPUs (Intel Xeon).", "HSE06 DFPT permittivity and Born charges with their ground state (18 atoms, 18 k-points, spin-polarised): 2.8 h on 32 vCPUs (Intel Xeon).", "PBEsol+U single point, 8 runs (18 atoms, spin-polarised): from 21 s (12 k-points, light settings) to 2.1 min (18 k-points) on 4 vCPUs, summing to 6.2 min.", "PBEsol+U single point, 2 runs (18 atoms, spin-polarised): 33 s (100 k-points) and 70 s (18 k-points) on 16 vCPUs.", "PBEsol+U search for the lowest filling of the orbitals, 4 runs (18 atoms, 9 k-points, spin-polarised, light settings): 29 s to 7.3 min each on 4 vCPUs, summing to 12 min.", "PBEsol+U single point with band energies, 8 runs (18 atoms, 100 k-points, spin-polarised): from 33 s (bands at 17 k-points) to 68 s (bands at 43 k-points) on 16 vCPUs, summing to 7.0 min.", "PBEsol+U DFPT permittivity and Born charges with their ground state, 2 runs (18 atoms, spin-polarised): 5.3 min (18 k-points) and 13 min (50 k-points, 144-point k-mesh for the field's response in a reduced basis) on 16 vCPUs (Intel Xeon).", "PBEsol+U relaxation, 2 runs (18 atoms, 18 k-points, spin-polarised): 2.0 min (4 steps) and 6.2 min (9 steps) on 4 vCPUs (AMD EPYC).", "PBEsol+U relaxation (18 atoms, 100 k-points, spin-polarised, 2 steps): 90 s on 16 vCPUs (AMD EPYC).", "PBEsol+U DFPT Γ-point phonons, permittivity and Born charges with their ground state (18 atoms, 50 k-points, 144-point k-mesh for the field's response in a reduced basis, spin-polarised): 55 min on 16 vCPUs (Intel Xeon).", "Together these used 175 vCPU-hours."]}}